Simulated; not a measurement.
{"property": "adsorption energy", "adsorbate": "EtNH2", "adsorbate_name": "ethylamine", "adsorbate_formula": "C2H7N", "surface": "bare α-Al₂O₃(0001)", "series": ["Adsorption of ammonia and the primary amines, RNH2, on bare α-Al₂O₃(0001), changing the group R", "Adsorption of ethyl compounds, EtX, on bare α-Al₂O₃(0001), changing the head group X", "Adsorption of EtNH2 on bare oxides, changing the oxide", "Adsorption of EtNH2 on α-Al₂O₃(0001), changing how the surface is ended"], "definition": "The energy of the slab with one adsorbate, less those of the relaxed clean slab and the free adsorbate, so that a negative one means binding. It has no zero-point, thermal or spin–orbit term.", "method": "Plane-wave PAW DFT, with a dipole correction and Gaussian smearing of 0.01 eV, extrapolated to none. r²SCAN+rVV10 relaxed the slabs at a cutoff of 570 eV with the Γ point. rev-vdW-DF2, RPBE-D3, HSE06-D3 and ωB97M-V are self-consistent single points on those structures, at 510 eV (570 for ωB97M-V). D3 is the dftd3 library's, with zero damping for RPBE and Becke–Johnson damping for HSE06. The free adsorbate is in a box, at Γ, relaxed from a conformer that the learned potential OrbMol chose. The DFT code's cutoffs are the middle of a smooth edge, and its single points have its search for lower electronic states. The slab's runs have no spin, and that with the adsorbate was tested for a magnetic state.", "slab": "The slab was cut from the bulk crystal, with 4 Al–O₃–Al layers, of which the lowest is held. Its back is bare and relaxed. Its cell has 56 Al and 84 O, and one adsorbate on one side, which is 0.73 per nm².", "search": "The learned potential PET-MAD with D3 proposed poses from 80 starts and 48 further moves. DFT took a few steps in 9 trials, and went on to relax 4. The search was for the whole molecule, and didn't look for its reactions, whose products may lie much lower. Starts were put in contact, so a barrier may lie between the gas and a structure here.", "known_errors": "Against 25 measured energies of small molecules on bare MgO, TiO₂ and ZnO, r²SCAN+rVV10 passed our check. It missed them by 0.12 eV on average (20% of their mean), always binding too strongly, and changes between like cases by 0.08 eV (23%). The other methods' errors in the energies were 9% in rev-vdW-DF2, 17% in RPBE-D3, 24% in HSE06-D3 and 19% in ωB97M-V. In 76 adsorptions of molecules on silicon and, less often, its oxide and nitride, mostly weak ones, the mean differences from our values corrected to CCSD(T) were 8% (0.05 eV) for r²SCAN+rVV10, 10% for rev-vdW-DF2, 12% for ωB97M-V, 15% for RPBE-D3 and 17% for HSE06-D3. In 70 random cases, two searches that were at least as thorough as this one differed by over 0.05 eV in five (by up to 1.2 eV, or about 50%), and in a sixth only one of them found a minimum with the molecule whole. So a lower structure is missed in a few per cent or more. In 25 cases, 1.3 to 2 times the area moved the energy by 0.02 eV on average (1%), and 0.19 at most. In 27 cases on nine crystalline faces, a slab half as thick again moved it by 0.01 eV on average (1%) and 0.08 at most, but on rutile TiO₂(110) the thickness moved it by up to 0.3 eV (12%).", "adsorption_energy_eV": {"r²SCAN+rVV10": -2.15, "rev-vdW-DF2": -1.98, "RPBE-D3": -1.95, "HSE06-D3": -2.21, "ωB97M-V": -2.14}, "agreement": "The 5 functionals agree on the sign. They span 0.26 eV, or 12% of r²SCAN+rVV10's value.", "log10_of_the_desorption_rate_per_s": {"about": "Only an estimate, which takes the binding energy for the barrier. Its prefactor of 1e16 per second is assumed, and could be off by two or three powers of ten. Each 0.1 eV of error in the energy is about another, and r²SCAN+rVV10 mostly binds too strongly, so the true rate is probably higher, and may lie outside the range. A reaction may come first.", "150 °C": {"r²SCAN+rVV10": -10, "range_over_the_functionals": [-10, -7]}, "300 °C": {"r²SCAN+rVV10": -3, "range_over_the_functionals": [-3, -1]}}, "in_r²SCAN+rVV10": {"geometry": {"about": "A bond here is a distance within 0.4 Å of the sum of two covalent radii, or 0.3 Å with H.", "binding": "Its N is bonded to 1 Al of the surface.", "bonds_to_the_surface": {"adsorbate N (which had bonds to 1 C and 2 H) to surface Al (which had bonds to 3 O)": {"ang": [1.97], "bond_index_ICOBI": [0.43]}}, "height_of_its_lowest_N_over_the_outermost_Al_and_O_ang": 2.37, "its_most_changed_bonds_free_and_adsorbed_ang": {"C–N": [[1.464, 1.495]]}, "angles_free_and_adsorbed_deg": {"at its bonded N": [[106.4, 109.8, 110.5], [106.5, 110.0, 110.1]]}, "largest_move_in_the_slab_but_for_H_ang": {"Al": 0.31}, "shortest_distance_to_its_periodic_images_ang": 8.65}, "parts_of_the_energy_eV": {"straining_the_slab": 0.32, "straining_the_adsorbate": 0.04, "joining_the_two_in_those_shapes": -2.51}, "rVV10's_term_within_the_whole_eV": -0.25, "bader_charges_e": {"net_on_the_adsorbate's_atoms": 0.03, "at_its_closest_bonds_before_and_after": {"adsorbate N (which had bonds to 1 C and 2 H)": [-1.04, -1.22], "surface Al (which had bonds to 3 O)": [2.55, 2.57]}}, "dipole_of_the_free_adsorbate_debye": 1.26, "shift_of_the_vacuum_level_on_adsorption_eV": -0.75, "structure": {"about": "In Å, from the slab's nearest atom, with z along the outward normal.", "cell_ang": [[12.576, 0.0, 0.0], [-6.288, 10.891, 0.0], [0.0, 0.0, 28.0]], "adsorbate": ["C -2.24 -0.26 2.65", "C -1.12 0.75 2.61", "N 0.09 0.16 1.96", "H -1.96 -1.14 3.23", "H -3.11 0.19 3.13", "H -2.52 -0.57 1.65", "H -1.40 1.62 2.00", "H -0.85 1.10 3.61", "H 0.33 -0.73 2.39", "H 0.90 0.77 2.10"], "nearest_atoms_of_the_slab": ["Al 0.00 0.00 0.00", "O -1.28 -1.05 -0.47", "O -2.91 0.96 -0.44", "O -3.86 -1.45 -0.44", "O -0.27 1.63 -0.48", "O 1.54 -0.58 -0.47", "O 2.29 2.04 -0.43", "O -2.19 3.58 -0.45", "Al -2.67 -0.51 -1.60", "Al -1.78 2.06 -1.32", "Al -3.59 -3.11 -0.36", "Al -4.49 1.56 -0.38", "O 0.62 -3.00 -0.43", "O -2.01 -3.69 -0.45", "Al 2.67 0.51 -1.31", "Al -0.90 4.67 -0.37"]}}, "orbital_levels_from_the_vacuum_eV": {"about": "A thin slab's edges differ from a thick crystal's, and may be those of either face. An empty level within 1.2 eV of the vacuum is left out.", "r²SCAN+rVV10": {"clean_slab_over_the_whole_zone": {"highest_filled": -6.63, "lowest_empty": -1.29}, "free_adsorbate": {"highest_filled": -5.68}, "with_the_adsorbate_on_the_mesh": {"highest_filled": -5.83, "shares_of_those_on_the_adsorbate": [0.0]}}, "HSE06": {"clean_slab_over_the_whole_zone": {"highest_filled": -7.37}, "free_adsorbate": {"highest_filled": -6.49}, "with_the_adsorbate_on_the_mesh": {"highest_filled": -6.59, "shares_of_those_on_the_adsorbate": [0.0]}}}, "runs_below": "They are those on the slab with its adsorbate, and any that ran out of memory. The references' had like inputs, and are left out with their warnings. The first steps were stopped after six on purpose, which the DFT code can call a failure.", "run_times": ["search for poses with the learned potential PET-MAD-S 1.6.0 and D3 (150 atoms): 1,069 s on 16 vCPUs (Intel Xeon).", "r²SCAN+rVV10 first steps from several poses in the DFT code, 3 runs (150 atoms): 100 to 273 s each on 8 vCPUs (AMD EPYC).", "r²SCAN+rVV10 relaxation, 4 runs (150 atoms): 52 to 175 s each on 8 vCPUs (AMD EPYC, Intel Xeon).", "r²SCAN+rVV10 single point, 2 runs (150 atoms): 147 to 247 s each on 8 vCPUs (AMD EPYC).", "rev-vdW-DF2 and RPBE single points (150 atoms): 77 s on 8 vCPUs (AMD EPYC).", "HSE06 single point (150 atoms): 21 s on one H200.", "ωB97M-V single point (150 atoms): 17 s on one H200."]}